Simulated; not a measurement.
{"formula": "CaZrP", "space_group": "P4/nmm", "property": "Bader charges", "method": {"name": "r²SCAN, with Bader's analysis of the density", "program": "our DFT code", "known_error": "In our tests on over 100 crystals, our DFT code's and VASP's mean charges of an element differed by 0.01 e in the median, and by about 0.3 e at most, in perchlorates, where our DFT code's match a calculation with all the electrons."}, "notes": ["A Bader charge is not an oxidation state: in a salt it's usually smaller, and in an alloy it also counts how the atoms share the space.", "Our own script averages the atoms' charges, and gives any maximum of the density on a bond between two like atoms of a non-metal or metalloid to those atoms.", "Electrons between the atoms, as in an electride, count as an atom's unless the density has a maximum there."], "values": {"mean_charges_e": {"Ca": 1.35, "Zr": 0.66, "P": -2.02}, "mean_basin_volumes_Å3": {"Ca": 14.6, "Zr": 18.9, "P": 32.7}}, "structure": {"origin_choice": 2, "cell": {"a": 4.137, "c": 7.745}, "sites": [["Ca", "2c", 0.25, 0.25, 0.3521], ["Zr", "2a", 0.75, 0.25, 0], ["P", "2c", 0.25, 0.25, 0.7496]], "relaxed_in": "r²SCAN", "starting_structure": "a calculated one from the Alexandria database"}, "ground_state": {"method": "r²SCAN", "program": "our DFT code", "energy_above_hull_meV_per_atom": 97, "magnetic_order": "none"}, "run_times": {"this_property": ["Our DFT code, r²SCAN single point with Bader charges (6 atoms, 648 k-points): 16 s on 4 vCPUs (Intel Xeon)."]}}